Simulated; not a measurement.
{"formula": "Ti2Co2Ga", "space_group": "Immm", "property": "relaxed structure and formation energy", "method": {"name": "r²SCAN", "program": "dft", "known_error": "On alloys and other crystals with few anions or none in our tests, it missed measured formation enthalpies by 0.05 eV per atom and volumes by 1.5% on average. Its competing phases and elements may have used any of our builds. Put on one zero, their energies agreed within 0.13 meV per atom in nine of ten, but about one magnetic run in fifty ended in another state."}, "notes": ["A learned potential took the relaxation's first steps, and DFT finished it. No distortion of lower symmetry was looked for, except any that an order of spins or orbitals brings, so the crystal may be unstable against one.", "The hull is built from a list of measured and predicted phases of these elements, in the same method. Most of those were relaxed by a learned potential and then loosely by DFT, which in a few left the potential's cell as it was.", "In our tests the cohesive energies of 22 transition metals missed by 0.4 eV per atom on average, and a compound carries its elements' errors in proportion.", "The states at the Fermi level are averaged over about 0.1 eV.", "The formation energy is relative to ω-Ti (lower in r²SCAN than its usual form), ferromagnetic fcc Co (lower in r²SCAN than its usual form) and α-Ga.", "Our list of phases has no other structure of this formula, so none was compared.", "r²SCAN puts the magnetic metals Cr, Fe and Co too low in energy beside many of their compounds, so one that has been made can seem unstable, most of all where that element is among its competing phases. In our tests, the formation energies of CoSb, Co₂P, Zr₂Co, HfCo₂, FeGe, FeSi and Cr₃Si lay about 0.1 to 0.2 eV per atom above measured ones, but those of Pt's alloys with Cr or Fe (CrPt₃, FePt, FePt₃ and Fe₃Pt) lay about as far below."], "values": {"formation_energy_eV_per_atom": -0.334, "energy_above_hull_meV_per_atom": 147, "cohesive_energy_eV_per_atom": 4.67, "band_gap_eV": 0.0, "states_at_fermi_level_per_eV_per_atom": 0.58, "unenhanced_sommerfeld_coefficient_mJ_per_K2_per_mol_of_atoms": 1.38, "density_g_per_cm3": 6.97, "volume_Å3_per_atom": 13.5, "magnetic_order": "none", "dimensions_of_bonding": 3, "is_polar": false, "nearest_neighbours_Å": {"Co–Co": 2.3, "Ti–Co": 2.4, "Co–Ga": 2.42}, "neighbours": {"Ti": "6 Co (2 at 2.40 and 4 at 2.69 Å, the nearest two 68° apart), 5 Ti (1 at 2.74 and 4 at 3.26 Å) and 4 Ga at 2.84 Å", "Co": "2 Co at 2.30 and 2.68 Å, 6 Ti (2 at 2.40 and 4 at 2.69 Å) and 2 Ga at 2.42 Å", "Ga": "4 Co at 2.42 Å and 8 Ti at 2.84 Å"}, "lowest_mixture_of_other_formulas": [{"formula": "Ti3Co4Ga", "space_group": "R-3m", "share_of_atoms": 0.6, "formation_energy_eV_per_atom": -0.463, "structure_is_from": "Alexandria"}, {"formula": "Ti5Ga3", "space_group": "I4/mcm", "share_of_atoms": 0.2, "formation_energy_eV_per_atom": -0.507, "structure_is_from": "the Materials Project"}, {"formula": "Co2TiGa", "space_group": "Fm-3m", "share_of_atoms": 0.2, "formation_energy_eV_per_atom": -0.509, "structure_is_from": "the Materials Project"}], "energy_above_that_mixture_meV_per_atom": 147}, "structure": {"cell": {"a": 4.028, "b": 4.977, "c": 6.732}, "sites": [["Ti", "4i", 0, 0, 0.2964], ["Co", "4g", 0, 0.2692, 0], ["Ga", "2b", 0, 0.5, 0.5]], "relaxed_in": "r²SCAN", "before_relaxation": {"source": "a calculated one from the Alexandria database", "space_group": "Immm", "cell": {"a": 4.043, "b": 5.025, "c": 6.799}, "sites": [["Ti", "4i", 0, 0, 0.2967], ["Co", "4g", 0, 0.2707, 0], ["Ga", "2b", 0, 0.5, 0.5]]}}, "notes_on_the_results": {"notes": ["No lower state came from starting with parallel or opposed spins."]}, "run_times": {"relaxation_and_ground_state": ["The learned potential PET-OMat, first guess at the structure, which DFT may not use (5 atoms): 14 s on 4 vCPUs (AMD EPYC).", "r²SCAN single point, 9 runs: from 8 s (5 atoms, 576 k-points, light settings) to 29 s (10 atoms, 288 k-points, spin-polarised, light settings) on 4 vCPUs (AMD EPYC), summing to 2.5 min.", "r²SCAN single point, 2 runs (10 atoms, 288 k-points, spin-polarised, light settings): 13 to 15 s each on 16 vCPUs (AMD EPYC).", "r²SCAN relaxation (5 atoms, 576 k-points, 6 steps): 16 s on 4 vCPUs (AMD EPYC).", "r²SCAN single point with band energies (5 atoms, 640 k-points, bands at 476 k-points): 25 s on 4 vCPUs (AMD EPYC).", "Together these used 21 vCPU-minutes."]}}